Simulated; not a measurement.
{"formula": "Ni2CoSbO6", "space_group": "P1", "property": "effective masses", "method": {"name": "r²SCAN+U without spin–orbit coupling or phonons, as the bare bands' conductivity masses, averaged over each edge's carriers at 300 K", "program": "The DFT code and BoltzTraP2 26.3.1"}, "notes": ["A carrier's mass is the harmonic mean over directions.", "The distance to the next band is the least at one k-point, among the states within 0.1 eV of the edge.", "Spin–orbit coupling on its heavy atoms can change the masses markedly.", "The moments are held in their order, which a real crystal may have lost at 300 K. Another order, even of nearly the same energy, can halve or double a heavy mass.", "Values are capped at 50 mₑ. A heavier mass is only rough, and the interpolation's noise can make it far too light.", "These masses can depend strongly on the U, and with the same U two codes differed by a quarter in one of our tests. Real carriers in such a crystal may hop as small polarons, which are left out.", "The remaining notes are on the crystal's structure and ground state.", "In our tests on oxides, the gap in r²SCAN with a U missed measured ones by 0.5 eV on average, and was about as often too wide as too narrow.", "r²SCAN+U can choose the wrong magnetic order, or give one to a crystal that really has none."], "caution": "Some of these results are doubtful; see the notes after them.", "values": {"electron_mass_mₑ": 14, "electron_masses_by_direction_mₑ": {"at 7° from [110]": 6.7, "at 7° from [1−10]": 18, "normal to the ab plane": "over 50"}, "electron_density_of_states_mass_mₑ": 9.5, "effective_density_of_conduction_states_at_300_K_per_cm3": 7.4e+20, "distance_to_the_next_conduction_band_of_its_spin_eV": 0.2, "hole_mass_mₑ": 6.6, "hole_masses_by_direction_mₑ": {"at 4° from a": 3.3, "at 18° from the normal to the ac plane": 8.7, "normal to the ab plane": 24}, "hole_density_of_states_mass_mₑ": 7.4, "effective_density_of_valence_states_at_300_K_per_cm3": 5.1e+20, "distance_to_the_next_valence_band_of_its_spin_eV": 0.11}, "structure": {"cell": {"a": 5.073, "b": 5.128, "c": 5.429, "alpha": 90.69, "beta": 117.16, "gamma": 119.72}, "sites": [["Ni", "1a", 0, 0, 0], ["Ni", "1a", 0.0108, 0.5026, 0.5168], ["Co", "1a", 0.5968, 0.7965, 0.3873], ["Sb", "1a", 0.6035, 0.2996, 0.9046], ["O", "1a", 0.1001, 0.4092, 0.1929], ["O", "1a", 0.1164, 0.1996, 0.7015], ["O", "1a", 0.5022, 0.9138, 0.6949], ["O", "1a", 0.5001, 0.0958, 0.1958], ["O", "1a", 0.7793, 0.699, 0.1957], ["O", "1a", 0.7861, 0.5869, 0.7043]], "relaxed_in": "r²SCAN+U (U = 2.4 eV on Ni and 2.3 eV on Co)", "starting_structure": "a calculated one from the Alexandria database"}, "ground_state": {"method": "r²SCAN+U", "program": "dft", "energy_above_hull_meV_per_atom": 65, "magnetic_order": "antiferromagnetic", "kind_of_order_is_decided_in_this_method": false}, "notes_on_the_results": {"notes": ["Electrons: 6.73 mₑ at 7° from [110], 18.1 at 7° from [1−10] and 100 normal to the ab plane, with a harmonic mean of 14.1. Their density-of-states mass, with all bands and valleys, is 9.54 mₑ. At the edge's own wavevector, the next band of its spin lies 0.31 eV higher. Among the states within 0.1 eV of the edge, that vertical distance falls to about 0.20 eV.", "The gap of these bands, 1.16 eV, is well under HSE06's, 2.30, but HSE06 can overstate the gaps of such compounds, so either may be the nearer.", "The magnetic cell is twice as large as the crystal's primitive cell. That folds the bands, so the next band can be the same one, brought from another wavevector."], "on_the_method": {"known_error": "We have no test on magnets or on bands as narrow as its electrons' and holes', whose masses depend strongly on the functional and the U, and whose real carriers often hop as small polarons."}}, "run_times": {"this_property": ["r²SCAN+U single point with band energies, 5 runs (20 atoms, 192 k-points, spin-polarised): from 54 s (bands at 20 k-points) to 2.2 min (bands at 320 k-points) on 16 vCPUs, summing to 8.7 min.", "BoltzTraP2, band interpolation and Boltzmann transport (20 atoms, 12 bands, 416 irreducible k-points): 18 s on 4 vCPUs (AMD EPYC).", "Together these used 2.3 vCPU-hours."]}}